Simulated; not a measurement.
{"formula": "ZrNiP", "space_group": "P-6m2", "property": "optical response and colour of a metal", "method": {"name": "r²SCAN", "program": "dft", "known_error": "In our tests on 21 metals, its reflectance near 633 nm missed the measured one by 4 percentage points in the median, but by 19 to 28 in copper, TiN and AuAl₂, and in an earlier test by 38 in VN."}, "notes": ["The spectrum is that of independent particles, without local fields or spin–orbit coupling. The free electrons' damping isn't calculated, but taken as 0.1 eV. The transitions between bands are smeared by 0.1 eV, and their lifetimes, which would smooth peaks and dips, are left out.", "A reflectance is a flat surface's at normal incidence, and the colour is that of its mirror reflection in daylight. They and ε are means over polarisations. The film is free-standing and has that mean ε, and the sunlight is AM1.5G. The sphere is far smaller than the wavelength, and a value for a range is a mean over photon energy.", "The lowest plasmon is taken as the first energy at which ε₁ rises through zero with an ε₂ under 2, or under 5 if that zero is sharp. The strongest peak of energy loss can lie far higher. Over 8 eV ε₁ often grazes zero, so the plasmon can be many eV wide, and another zero could have counted. Its energy hasn't been tested against measurement."], "structure": {"cell": {"a": 3.74, "c": 3.646}, "sites": [["Zr", "1a", 0, 0, 0], ["Ni", "1d", "1/3", "2/3", 0.5], ["P", "1f", "2/3", "1/3", 0.5]], "relaxed_in": "r²SCAN", "starting_structure": "a calculated one from the Alexandria database"}, "values": {"unscreened_plasma_energy_of_free_electrons_eV": 4.4, "polarisation_of_plasmon_and_onset": "none, as they are those of the mean ε", "lowest_plasmon_eV": 19.55, "interband_onset_eV": null, "reflectance_percent": {"450 nm": 44, "550 nm": 42, "633 nm": 42, "650 nm": 42}, "permittivity_at_633_nm": {"ε1": 6.6, "ε2": 14}, "interband_ε2": {"0.5 eV": 4.9, "0.75 eV": 7.0, "1 eV": 11, "1.25 eV": 15, "1.5 eV": 21, "2 eV": 14, "3 eV": 13, "5 eV": 12}, "colour_CIELAB": {"L*": 71, "a*": 0, "b*": -1, "C*": 1}, "sunlight_absorbed_by_an_opaque_piece_percent": 53, "daylight_through_a_10_nm_film_percent": 30, "width_of_hyperbolic_range_eV": 0.0, "absorption_of_a_small_sphere_in_water_um2_per_um3": {"400 to 700 nm": 13, "700 to 1350 nm": 5.7}, "mean_interband_ε2_from_800_to_2500_nm": 12}, "ground_state": {"method": "r²SCAN", "program": "dft", "energy_above_hull_meV_per_atom": 0, "magnetic_order": "none"}, "notes_on_the_results": {"notes": ["The mean ε₁ first rises through zero at 0.86 eV, but with an ε₂ of 12 that is too damped to count as a plasmon. The lowest zero that is sharp, or has little loss, is the plasmon at 19.55 eV.", "Up to 8 eV, the mean ε₂ of the transitions between bands has local peaks of 21 at 1.5 eV and 14 at 4.0 eV. It is already over 1 at 0.3 eV, the lowest energy that is looked at, so no onset is given. A clear window, in which it stays under 1 just above the plasmon, is looked for only where the plasmon lies under 5 eV.", "At 633 nm, depending on the polarisation, it reflects 41% across c and 45% along c, a contrast of 4 points.", "Between 0.5 and 5 eV, a small sphere of it in water absorbs with its most prominent peak at 0.83 eV, where its cross-section for each volume is 8.6 μm² per μm³ and ε is −3.6 + 6.5i for the polarisation that absorbs most. By 5 eV that cross-section has risen further, to 37. The sphere's plasmon needs ε₁ near −3.5 and a small ε₂.", "From 4.91 eV to 6.36 eV, ε₁ is negative for one polarisation and positive for another, and that is the widest of several such stretches. But to count as hyperbolic it has to be larger in size than ε₂ in both, and no such range is 0.05 eV wide. Within that stretch it comes nearest at 5.68 eV, where ε is −3.7 + 8.3i across c and 4.7 + 7.9i along c."]}, "run_times": {"this_property": ["r²SCAN single point with independent-particle optics (3 atoms, 12×12×12 k-mesh, 25 empty bands): 3.9 min on 4 vCPUs (AMD EPYC)."]}}